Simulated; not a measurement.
{"series": "Loss of SMe from MCp2(SMe) as a radical, in the gas", "what_changes": "the central atom, M", "about": "These values are gathered from the members' own records, and the series may have further members that aren't given here. A pair of members is compared in the methods that have both. The methods disagree on it if two put it in opposite orders, each by more than any stated margin, and it's otherwise too close to tell if one is within that margin. Signs are counted likewise. A percentage is null where the mean size is within the margin. Agreement between methods doesn't show that they're right.", "quantities": [{"quantity": "the reaction's enthalpy at 298 K, in kJ/mol", "methods_and_checks": ["Single points, in Gaussian bases, on PBE0-D3(BJ) structures, with shared vibrational and spin–orbit terms. CCSD(T) is in a triple-zeta basis, with MP2's correction to quadruple zeta. A member may never have been made. The check that follows covers only the members that are marked as within it. On 30 measured transition metals' bond enthalpies (nearly all to F, Cl or methyl, and none of them to Zr or Hf), ωB97M-V is off by a mean of 18 kJ/mol (4.8%), and passes the marks that were set beforehand."], "members": [{"member": "ScCp2(SMe)", "ωB97M-V": 339.8, "PBE0-D3(BJ)": 338.5, "r²SCAN-D4": 343.6, "ωB97M(2)": 358.4, "CCSD(T)": 359.3}, {"member": "YCp2(SMe)", "note": "The DFT code warned of YCp2 in CCSD(T) (large singles), so that method's value is less sure.", "ωB97M-V": 387.4, "PBE0-D3(BJ)": 374.5, "r²SCAN-D4": 372.8, "ωB97M(2)": 379.2, "CCSD(T)": 385.0}, {"member": "LaCp2(SMe)", "note": "CCSD(T) is unsure for LaCp2, whose T1 diagnostic is 0.070.", "ωB97M-V": 372.7, "PBE0-D3(BJ)": 353.0, "r²SCAN-D4": 351.1, "ωB97M(2)": 363.8, "CCSD(T)": 369.5}], "agreement": {"margin": 4.0, "all methods": {"on_each_member's_sign": {"agree": 3, "disagree": 0}, "on_each_pair's_order": {"agree": 3, "disagree": 0}}, "PBE0-D3(BJ) against ωB97M-V": {"on_each_member's_sign": {"agree": 3, "disagree": 0}, "on_each_pair's_order": {"agree": 3, "disagree": 0}, "mean_difference": -11.3, "mean_absolute_difference_as_percent_of_the_mean_size": 3.1, "mean_absolute_difference_in_changes_between_members_as_percent_of_their_mean_size": 38.7}, "r²SCAN-D4 against ωB97M-V": {"on_each_member's_sign": {"agree": 3, "disagree": 0}, "on_each_pair's_order": {"agree": 3, "disagree": 0}, "mean_difference": -10.8, "mean_absolute_difference_as_percent_of_the_mean_size": 3.6, "mean_absolute_difference_in_changes_between_members_as_percent_of_their_mean_size": 53.4}, "ωB97M(2) against ωB97M-V": {"on_each_member's_sign": {"agree": 3, "disagree": 0}, "on_each_pair's_order": {"agree": 3, "disagree": 0}, "mean_difference": 0.5, "mean_absolute_difference_as_percent_of_the_mean_size": 3.2, "mean_absolute_difference_in_changes_between_members_as_percent_of_their_mean_size": 57.8}, "CCSD(T) against ωB97M-V": {"on_each_member's_sign": {"agree": 3, "disagree": 0}, "on_each_pair's_order": {"agree": 3, "disagree": 0}, "mean_difference": 4.63, "mean_absolute_difference_as_percent_of_the_mean_size": 2.3, "mean_absolute_difference_in_changes_between_members_as_percent_of_their_mean_size": 47.7}}}, {"quantity": "the length of the bond that breaks, in Å", "methods_and_checks": ["Relaxed in PBE0-D3(BJ), in the DFT code. On 33 measured gas-phase bond lengths, PBE0-D3(BJ) is off by a mean of 0.009 Å (0.5%), and passes the marks that were set beforehand."], "members": [{"member": "ScCp2(SMe)", "PBE0-D3(BJ)": 2.427}, {"member": "YCp2(SMe)", "PBE0-D3(BJ)": 2.574}, {"member": "LaCp2(SMe)", "PBE0-D3(BJ)": 2.72}]}]}